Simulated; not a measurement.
{"formula": "Gd3BiO3", "space_group": "C2/m", "property": "surface energy and band edges", "of": {"face": "(2 0 -1)", "termination": "Bi, with Gd at 0.56 Å beneath it as cut"}, "method": {"name": "r²SCAN on a slab", "program": "dft"}, "notes": ["The cut breaks 19.3 Gd–Bi (3.25 to 3.45 Å) and 4.8 Gd–O (2.47 Å) bonds per nm², for the two new faces together.", "The slab is bare and stoichiometric. A learned potential (PET-OMat, with Tb for Gd) chose its cut and starting positions, from which r²SCAN relaxed it, with its middle held.", "The values leave out spin–orbit coupling.", "The remaining notes are on the crystal's structure and ground state.", "The ground state's band edges weren't searched for again with spin–orbit coupling, so its gap with that may be too wide. The ground state's two gaps alone don't show whether spin–orbit coupling has inverted the bands.", "r²SCAN can choose the wrong magnetic order, or give one to a crystal that really has none."], "caution": "Some of these results are doubtful; see the notes after them.", "structure": {"cell": {"a": 13.318, "b": 3.953, "c": 11.896, "beta": 118.63}, "sites": [["Gd", "4i", 0.1212, 0, 0.4404], ["Gd", "4i", 0.1292, 0, 0.9025], ["Gd", "4i", 0.347, 0, 0.7952], ["Bi", "4i", 0.3799, 0, 0.3195], ["O", "4i", 0.0626, 0, 0.1958], ["O", "4i", 0.3104, 0, 0.5912], ["O", "4i", 0.339, 0, 0.9873]], "relaxed_in": "r²SCAN", "starting_structure": "a calculated one from the Materials Project", "slab": {"atoms": 84, "thickness_A": 19.9, "surface_cell": {"a": 7.91, "b": 10.67, "gamma": 100.7}}}, "values": {"surface_energy_J_per_m2": null, "ionisation_energy_eV": null, "electron_affinity_eV": null}, "ground_state": {"method": "r²SCAN", "program": "dft", "energy_above_hull_meV_per_atom": 8, "magnetic_order": "antiferromagnetic"}, "notes_on_the_results": {"notes": ["The slab, or the cell that it's set against, may not have kept the crystal's state of spins and orbitals, since the slab has under a quarter of that cell's gap. So its figures are unreliable, and none is given as a value.", "The remaining notes are on the crystal's structure and ground state.", "At its size, the gap in r²SCAN is typically 20 to 40% too narrow, by our tests, and can be under half the real one."], "on_the_method": {"known_error": "None applies, since it gives no value."}}, "run_times": {"this_property": ["The learned potential PET-OMat, first guess at the structure, which DFT may not use (28 atoms): 8 s on 4 vCPUs (Intel Xeon).", "The learned potential PET-OMat, screening and relaxations of candidate slabs, 5 runs: from 14 s (at most 96 atoms) to 3.3 min (at most 96 atoms, 11 faces) on 16 vCPUs, summing to 8.9 min.", "r²SCAN relaxation in a fixed cell, 7 runs (spin-polarised, cell with vacuum): from 9.6 min (56 atoms, 6 k-points, 9 steps) to 62 min (112 atoms, 3 k-points, 11 steps) on 16 vCPUs, summing to 4.1 h.", "r²SCAN relaxation in a fixed cell, 5 runs (spin-polarised, cell with vacuum): from 26 min (84 atoms, 20 k-points, 4 steps) to 5.5 h (168 atoms, 10 k-points, 8 steps) on 32 vCPUs, summing to 9.3 h.", "r²SCAN single point, 10 runs (spin-polarised): from 5.8 min (28 atoms, 420 k-points) to 56 min (112 atoms, 21 k-points, cell with vacuum) on 32 vCPUs, summing to 3.4 h.", "r²SCAN single point, 3 runs (56 atoms, 6 k-points, spin-polarised, cell with vacuum): 3.2 to 6.5 min each on 16 vCPUs (AMD EPYC), summing to 14 min.", "r²SCAN single point with band energies (84 atoms, 35 k-points, bands at 17 k-points, spin-polarised, cell with vacuum): 39 min on 32 vCPUs (Intel Xeon).", "r²SCAN single point with band energies, 2 runs (28 atoms, bands at 1 k-point, spin-polarised): 76 s (18 k-points) and 2.1 min (40 k-points) on 16 vCPUs.", "HSE06 single point with band energies, 2 runs (28 atoms, 18 k-points, bands at 2 k-points, spin-polarised): 8.4 to 14 min each on 32 vCPUs (AMD EPYC).", "PBEsol+U single point, 2 runs (28 atoms, 6 k-points, spin-polarised): 16 to 35 s each on 4 vCPUs (AMD EPYC).", "PBEsol+U search for the lowest filling of the orbitals (28 atoms, 6 k-points, spin-polarised, light settings): 20 s on 4 vCPUs (AMD EPYC).", "HSE06 single point, with its SCF unconverged (56 atoms, 6 k-points, spin-polarised, cell with vacuum): 19 min on 32 vCPUs (AMD EPYC).", "HSE06 single point, unfinished, 3 runs (56 atoms, 6 k-points, spin-polarised, cell with vacuum): 5.0 h each on 32 vCPUs (AMD EPYC), summing to 15 h.", "r²SCAN single point, out of memory (168 atoms, 21 k-points, spin-polarised, cell with vacuum): 61 s on 32 vCPUs (Intel Xeon).", "Together these used 1004 vCPU-hours.", "These runs were for 4 cuts of its faces together."]}}